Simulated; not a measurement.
{"formula": "Bi2AmO4I", "space_group": "P4/mmm", "property": "effective masses", "method": {"name": "r²SCAN without spin–orbit coupling or phonons, as the bare bands' conductivity masses, averaged over each edge's carriers at 300 K", "program": "The DFT code and BoltzTraP2 26.3.1"}, "notes": ["A carrier's mass is the harmonic mean over directions.", "The distance to the next band is the least at one k-point, among the states within 0.1 eV of the edge.", "The moments are held in their order, which a real crystal may have lost at 300 K. Another order, even of nearly the same energy, can halve or double a heavy mass.", "Values are capped at 50 mₑ. A heavier mass is only rough, and the interpolation's noise can make it far too light.", "In reality an actinide's 5f bands are much changed by spin–orbit coupling and by correlation, which are left out, so the figures for any edge that is made of them are only a rough guide.", "The remaining notes are on the crystal's structure and ground state.", "Nearly all the compounds of Am from which the hull is built are copies of like elements' compounds, so a missing competing phase is likelier than usual.", "A partly filled 5f shell has several states in r²SCAN, and a calculation can end in one that is up to 0.1 eV per atom above the lowest, with another gap and another ranking of the magnetic orders. In our tests against measurement, r²SCAN bound trivalent americium too weakly, by about 0.8 eV for each Am atom, and tetravalent by 0.4. So it can make americium divalent where it really isn't.", "The ground state's moments on americium are the spins alone, without the orbital moments that spin–orbit coupling brings. In trivalent americium, the usual kind, the orbital moment cancels the spin, so americium may really have no moment.", "r²SCAN puts the filled 5f levels of americium too high and the empty ones too low, so the real gap may be much wider than r²SCAN's, as it was by 1.5 to 2 eV in our tests of three dioxides.", "With spin–orbit coupling a gap in r²SCAN is usually too narrow, so it needn't be nearer the real one than the gap without.", "r²SCAN can choose the wrong magnetic order, or give one to a crystal that really has none."], "caution": "Some of these results are doubtful; see the notes after them.", "structure": {"cell": {"a": 3.963, "c": 9.734}, "sites": [["Bi", "2g", 0, 0, 0.2584], ["Am", "1c", 0.5, 0.5, 0], ["O", "4i", 0, 0.5, 0.1489], ["I", "1d", 0.5, 0.5, 0.5]], "relaxed_in": "r²SCAN", "starting_structure": "a guess, made by putting other elements into another crystal's structure, with its cell estimated from like compounds, by learned potentials and a fit to DFT's volumes"}, "values": {"electron_mass_mₑ": 0.24, "electron_masses_by_direction_mₑ": {"in the ab plane": 0.19, "along c": 0.53}, "electron_density_of_states_mass_mₑ": 0.26, "effective_density_of_conduction_states_at_300_K_per_cm3": 3.3e+18, "distance_to_the_next_conduction_band_of_its_spin_eV": 1.0, "hole_mass_mₑ": 27, "hole_masses_by_direction_mₑ": {"in the ab plane": 18, "along c": "over 50"}, "hole_density_of_states_mass_mₑ": 28, "effective_density_of_valence_states_at_300_K_per_cm3": 3.8e+21, "distance_to_the_next_valence_band_of_its_spin_eV": 0.0}, "ground_state": {"method": "r²SCAN", "program": "dft", "energy_above_hull_meV_per_atom": 0, "magnetic_order": "antiferromagnetic"}, "notes_on_the_results": {"notes": ["Spin–orbit coupling, which is left out, takes much of r²SCAN's gap, so the real masses may be far from these, and even several times lighter.", "Holes: 18.1 mₑ in the ab plane and over 2000 along c, with a harmonic mean of 27.0. Their density-of-states mass, with all bands and valleys, is 28.4 mₑ. At the edge's own wavevector, the next band of its spin lies 0.04 eV lower. Among the states within 0.1 eV of the edge, that vertical distance falls to zero.", "The gap of these bands, 0.17 eV, is well under HSE06's, 1.69, so a light band's mass is probably too light.", "The magnetic cell is twice as large as the crystal's primitive cell. That folds the bands, so the next band can be the same one, brought from another wavevector."], "on_the_method": {"known_error": "We have no test on magnets or on bands as narrow as its holes', whose masses depend strongly on the functional, and whose real carriers often hop as small polarons."}}, "run_times": {"this_property": ["r²SCAN single point with band energies, 6 runs (16 atoms, 400 k-points, spin-polarised): from 38 s (bands at 30 k-points) to 3.2 min (bands at 320 k-points) on 16 vCPUs (Intel Xeon), summing to 11 min.", "BoltzTraP2, band interpolation and Boltzmann transport (16 atoms, 8 bands, 194 irreducible k-points): 13 s on 4 vCPUs (AMD EPYC).", "Together these used 3.1 vCPU-hours."]}}